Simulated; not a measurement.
{"series": "addition to dangling bonds, as the site's atoms change (reaction: C₂H₂(g) → C₂H₂*; crystal: Si; face: (110); cover of the other sites: H; site: two top atoms that face each other across a trough)", "what_changes": "the site's atoms", "about": "These values are gathered from the members' own records, and the series may have further members that aren't given here. A pair of members is compared in the methods that have both. The methods disagree on it if two put it in opposite orders, each by more than any stated margin, and it's otherwise too close to tell if one is within that margin. Signs are counted likewise. A percentage is null where the mean size is within the margin. Agreement between methods doesn't show that they're right.", "quantities": [{"quantity": "the barrier from the lowest earlier minimum on the surface to the saddle, in eV", "methods_and_checks": ["Plane-wave PAW DFT on slabs in the DFT code, with no zero-point terms. A learned potential proposed the structures, r²SCAN+rVV10 converged them, and any other method is a single point on those. This sort of step missed our check against measurements. Against the measured activation energy of acetylene's sticking on Si(001), with zero-point terms added and the lowest of our mechanisms, r²SCAN+rVV10 was 0.50 eV too low (311% of its size). On the same structures the error was 0.48 eV (302%) in HSE06-D3(BJ), 0.41 eV (255%) in rev-vdW-DF2, 0.01 eV (6%) in RPBE. An apparent activation energy of sticking is only a rough measure of the saddle's energy from the gas. RPBE has no dispersion term, so can put a state that dispersion binds, as it does a large adsorbed molecule, far too high. The methods' agreement is therefore also counted without it."], "members": [{"member": "at two top atoms that face each other across a trough (bare Ge and bare Ge)", "note": "Its own record lists a doubt.", "r²SCAN+rVV10": 0.08, "HSE06-D3(BJ)": 0.11, "rev-vdW-DF2": 0.07, "RPBE": 0.17}, {"member": "at two top atoms that face each other across a trough (bare Si and bare Si)", "r²SCAN+rVV10": 0.06, "HSE06-D3(BJ)": 0.08, "rev-vdW-DF2": 0.05, "RPBE": 0.13}], "agreement": {"margin": 0.03, "all methods but RPBE": {"on_each_member's_sign": {"agree": 2, "disagree": 0}, "on_each_pair's_order": {"agree": 0, "disagree": 0, "too_close_to_tell": 1}}, "all methods": {"on_each_member's_sign": {"agree": 2, "disagree": 0}, "on_each_pair's_order": {"agree": 0, "disagree": 0, "too_close_to_tell": 1}}, "HSE06-D3(BJ) against r²SCAN+rVV10": {"on_each_member's_sign": {"agree": 2, "disagree": 0}, "on_each_pair's_order": {"agree": 0, "disagree": 0, "too_close_to_tell": 1}, "mean_difference": 0.025, "mean_absolute_difference_as_percent_of_the_mean_size": 35.7, "mean_absolute_difference_in_changes_between_members_as_percent_of_their_mean_size": null}, "rev-vdW-DF2 against r²SCAN+rVV10": {"on_each_member's_sign": {"agree": 2, "disagree": 0}, "on_each_pair's_order": {"agree": 0, "disagree": 0, "too_close_to_tell": 1}, "mean_difference": -0.01, "mean_absolute_difference_as_percent_of_the_mean_size": 14.3, "mean_absolute_difference_in_changes_between_members_as_percent_of_their_mean_size": null}, "RPBE against r²SCAN+rVV10": {"on_each_member's_sign": {"agree": 2, "disagree": 0}, "on_each_pair's_order": {"agree": 0, "disagree": 0, "too_close_to_tell": 1}, "mean_difference": 0.08, "mean_absolute_difference_as_percent_of_the_mean_size": 114.3, "mean_absolute_difference_in_changes_between_members_as_percent_of_their_mean_size": null}}}, {"quantity": "the largest rise on the whole way from the reactants to the products, any desorption included, in eV", "methods_and_checks": ["Plane-wave PAW DFT on slabs in the DFT code, with no zero-point terms. A learned potential proposed the structures, r²SCAN+rVV10 converged them, and any other method is a single point on those. This sort of step missed our check against measurements. Against the measured activation energy of acetylene's sticking on Si(001), with zero-point terms added and the lowest of our mechanisms, r²SCAN+rVV10 was 0.50 eV too low (311% of its size). On the same structures the error was 0.48 eV (302%) in HSE06-D3(BJ), 0.41 eV (255%) in rev-vdW-DF2, 0.01 eV (6%) in RPBE. An apparent activation energy of sticking is only a rough measure of the saddle's energy from the gas. RPBE has no dispersion term, so can put a state that dispersion binds, as it does a large adsorbed molecule, far too high. The methods' agreement is therefore also counted without it."], "members": [{"member": "at two top atoms that face each other across a trough (bare Ge and bare Ge)", "note": "Its own record lists a doubt.", "r²SCAN+rVV10": 0.08, "HSE06-D3(BJ)": 0.11, "rev-vdW-DF2": 0.07, "RPBE": 0.27}, {"member": "at two top atoms that face each other across a trough (bare Si and bare Si)", "r²SCAN+rVV10": 0.06, "HSE06-D3(BJ)": 0.08, "rev-vdW-DF2": 0.05, "RPBE": 0.21}], "agreement": {"margin": 0.03, "all methods but RPBE": {"on_each_member's_sign": {"agree": 2, "disagree": 0}, "on_each_pair's_order": {"agree": 0, "disagree": 0, "too_close_to_tell": 1}}, "all methods": {"on_each_member's_sign": {"agree": 2, "disagree": 0}, "on_each_pair's_order": {"agree": 0, "disagree": 0, "too_close_to_tell": 1}}, "HSE06-D3(BJ) against r²SCAN+rVV10": {"on_each_member's_sign": {"agree": 2, "disagree": 0}, "on_each_pair's_order": {"agree": 0, "disagree": 0, "too_close_to_tell": 1}, "mean_difference": 0.025, "mean_absolute_difference_as_percent_of_the_mean_size": 35.7, "mean_absolute_difference_in_changes_between_members_as_percent_of_their_mean_size": null}, "rev-vdW-DF2 against r²SCAN+rVV10": {"on_each_member's_sign": {"agree": 2, "disagree": 0}, "on_each_pair's_order": {"agree": 0, "disagree": 0, "too_close_to_tell": 1}, "mean_difference": -0.01, "mean_absolute_difference_as_percent_of_the_mean_size": 14.3, "mean_absolute_difference_in_changes_between_members_as_percent_of_their_mean_size": null}, "RPBE against r²SCAN+rVV10": {"on_each_member's_sign": {"agree": 2, "disagree": 0}, "on_each_pair's_order": {"agree": 0, "disagree": 0, "too_close_to_tell": 1}, "mean_difference": 0.17, "mean_absolute_difference_as_percent_of_the_mean_size": 242.9, "mean_absolute_difference_in_changes_between_members_as_percent_of_their_mean_size": null}}}, {"quantity": "the saddle's energy from the gas, in eV", "methods_and_checks": ["Plane-wave PAW DFT on slabs in the DFT code, with no zero-point terms. A learned potential proposed the structures, r²SCAN+rVV10 converged them, and any other method is a single point on those. This sort of step missed our check against measurements. Against the measured activation energy of acetylene's sticking on Si(001), with zero-point terms added and the lowest of our mechanisms, r²SCAN+rVV10 was 0.50 eV too low (311% of its size). On the same structures the error was 0.48 eV (302%) in HSE06-D3(BJ), 0.41 eV (255%) in rev-vdW-DF2, 0.01 eV (6%) in RPBE. An apparent activation energy of sticking is only a rough measure of the saddle's energy from the gas. RPBE has no dispersion term, so can put a state that dispersion binds, as it does a large adsorbed molecule, far too high. The methods' agreement is therefore also counted without it."], "members": [{"member": "at two top atoms that face each other across a trough (bare Ge and bare Ge)", "note": "Its own record lists a doubt.", "r²SCAN+rVV10": -0.07, "HSE06-D3(BJ)": -0.1, "rev-vdW-DF2": -0.07, "RPBE": 0.27}, {"member": "at two top atoms that face each other across a trough (bare Si and bare Si)", "r²SCAN+rVV10": -0.09, "HSE06-D3(BJ)": -0.13, "rev-vdW-DF2": -0.11, "RPBE": 0.21}], "agreement": {"margin": 0.03, "all methods but RPBE": {"on_each_member's_sign": {"agree": 2, "disagree": 0}, "on_each_pair's_order": {"agree": 0, "disagree": 0, "too_close_to_tell": 1}}, "all methods": {"on_each_member's_sign": {"agree": 0, "disagree": 2}, "on_each_pair's_order": {"agree": 0, "disagree": 0, "too_close_to_tell": 1}}, "HSE06-D3(BJ) against r²SCAN+rVV10": {"on_each_member's_sign": {"agree": 2, "disagree": 0}, "on_each_pair's_order": {"agree": 0, "disagree": 0, "too_close_to_tell": 1}, "mean_difference": -0.035, "mean_absolute_difference_as_percent_of_the_mean_size": 43.8, "mean_absolute_difference_in_changes_between_members_as_percent_of_their_mean_size": null}, "rev-vdW-DF2 against r²SCAN+rVV10": {"on_each_member's_sign": {"agree": 2, "disagree": 0}, "on_each_pair's_order": {"agree": 0, "disagree": 0, "too_close_to_tell": 1}, "mean_difference": -0.01, "mean_absolute_difference_as_percent_of_the_mean_size": 12.5, "mean_absolute_difference_in_changes_between_members_as_percent_of_their_mean_size": null}, "RPBE against r²SCAN+rVV10": {"on_each_member's_sign": {"agree": 0, "disagree": 2}, "on_each_pair's_order": {"agree": 0, "disagree": 0, "too_close_to_tell": 1}, "mean_difference": 0.32, "mean_absolute_difference_as_percent_of_the_mean_size": 400.0, "mean_absolute_difference_in_changes_between_members_as_percent_of_their_mean_size": null}}}, {"quantity": "the adsorption energy, in eV", "methods_and_checks": ["Plane-wave PAW DFT on slabs in the DFT code, with no zero-point terms. A learned potential proposed the structures, r²SCAN+rVV10 converged them, and any other method is a single point on those. This sort of step missed our check against measurements. Against the measured activation energy of acetylene's sticking on Si(001), with zero-point terms added and the lowest of our mechanisms, r²SCAN+rVV10 was 0.50 eV too low (311% of its size). On the same structures the error was 0.48 eV (302%) in HSE06-D3(BJ), 0.41 eV (255%) in rev-vdW-DF2, 0.01 eV (6%) in RPBE. An apparent activation energy of sticking is only a rough measure of the saddle's energy from the gas. RPBE has no dispersion term, so can put a state that dispersion binds, as it does a large adsorbed molecule, far too high. The methods' agreement is therefore also counted without it."], "members": [{"member": "at two top atoms that face each other across a trough (bare Ge and bare Ge)", "note": "Its own record lists a doubt.", "r²SCAN+rVV10": -0.15, "HSE06-D3(BJ)": -0.21, "rev-vdW-DF2": -0.15, "RPBE": 0.09}, {"member": "at two top atoms that face each other across a trough (bare Si and bare Si)", "r²SCAN+rVV10": -0.15, "HSE06-D3(BJ)": -0.21, "rev-vdW-DF2": -0.15, "RPBE": 0.08}], "agreement": {"margin": 0.03, "all methods but RPBE": {"on_each_member's_sign": {"agree": 2, "disagree": 0}, "on_each_pair's_order": {"agree": 0, "disagree": 0, "too_close_to_tell": 1}}, "all methods": {"on_each_member's_sign": {"agree": 0, "disagree": 2}, "on_each_pair's_order": {"agree": 0, "disagree": 0, "too_close_to_tell": 1}}, "HSE06-D3(BJ) against r²SCAN+rVV10": {"on_each_member's_sign": {"agree": 2, "disagree": 0}, "on_each_pair's_order": {"agree": 0, "disagree": 0, "too_close_to_tell": 1}, "mean_difference": -0.06, "mean_absolute_difference_as_percent_of_the_mean_size": 40.0, "mean_absolute_difference_in_changes_between_members_as_percent_of_their_mean_size": null}, "rev-vdW-DF2 against r²SCAN+rVV10": {"on_each_member's_sign": {"agree": 2, "disagree": 0}, "on_each_pair's_order": {"agree": 0, "disagree": 0, "too_close_to_tell": 1}, "mean_difference": 0.0, "mean_absolute_difference_as_percent_of_the_mean_size": 0.0, "mean_absolute_difference_in_changes_between_members_as_percent_of_their_mean_size": null}, "RPBE against r²SCAN+rVV10": {"on_each_member's_sign": {"agree": 0, "disagree": 2}, "on_each_pair's_order": {"agree": 0, "disagree": 0, "too_close_to_tell": 1}, "mean_difference": 0.235, "mean_absolute_difference_as_percent_of_the_mean_size": 156.7, "mean_absolute_difference_in_changes_between_members_as_percent_of_their_mean_size": null}}}, {"quantity": "the reaction energy, in eV"}]}